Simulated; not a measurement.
{"series": "The coherent twin boundary on (1 1 1) in zinc-blende CdTe, by free carriers", "what_changes": "the free carriers", "about": "These values are gathered from the members' own records, and the series may have further members that aren't given here. A pair of members is compared in the methods that have both. The methods disagree on it if two put it in opposite orders, each by more than any stated margin, and it's otherwise too close to tell if one is within that margin. Signs are counted likewise. A percentage is null where the mean size is within the margin. Agreement between methods doesn't show that they're right.", "quantities": [{"quantity": "the fault's energy, in mJ/m²", "methods_and_checks": [{"for": ["10×10²⁰ free electrons per cm³", "2×10²⁰ free electrons per cm³", "2×10²⁰ free holes per cm³", "10×10²⁰ free holes per cm³"], "about": "r²SCAN relaxed a member in the DFT code, with plane waves and PAW, and any other functional is a single point on that structure, scaled to its own volume but for HSE06 and TASK. The carriers have a uniform background of opposite charge in place of dopants, in the neutral crystal's lattice. The smearing weakens their binding, and a deep level can draw only on the carriers of this short cell. Against measured intrinsic, I2 and single Shockley faults in 20 semiconductors, the median error was 10% (6 mJ/m²) in r²SCAN, 11% in HSE06, 18% in PBEsol and 29% in LDA. r²SCAN missed by a factor of 1.7 to 4.6 in ZnO, where it was low, and in GaN, InN, BeO, ZnS and ZnSe, where it was high. Other stackings' energies weren't checked. The effect of strain or of carriers hasn't been checked against measurements."}, {"for": ["none"], "about": "r²SCAN relaxed a member in the DFT code, with plane waves and PAW, and any other functional is a single point on that structure, scaled to its own volume but for HSE06 and TASK. Against measured intrinsic, I2 and single Shockley faults in 20 semiconductors, the median error was 10% (6 mJ/m²) in r²SCAN, 11% in HSE06, 18% in PBEsol and 29% in LDA. r²SCAN missed by a factor of 1.7 to 4.6 in ZnO, where it was low, and in GaN, InN, BeO, ZnS and ZnSe, where it was high. Other stackings' energies weren't checked."}], "members": [{"member": "10×10²⁰ free electrons per cm³", "note": "In HSE06 the DFT code warned of excitonic_instability. That is a numerical caution on a cell with little or no gap, and not a finding.", "r2SCAN": 10.9, "HSE06": 10.6, "PBEsol": 12.9, "LDA": 14.6}, {"member": "2×10²⁰ free electrons per cm³", "note": "In HSE06 the DFT code warned of excitonic_instability. That is a numerical caution on a cell with little or no gap, and not a finding.", "r2SCAN": 5.4, "HSE06": 5.3, "PBEsol": 6.7, "LDA": 8.0}, {"member": "none", "r2SCAN": 4.6, "HSE06": 4.6, "PBEsol": 5.9, "LDA": 7.1}, {"member": "2×10²⁰ free holes per cm³", "note": "In HSE06 the DFT code warned of excitonic_instability. That is a numerical caution on a cell with little or no gap, and not a finding.", "r2SCAN": 4.7, "HSE06": 4.6, "PBEsol": 6.0, "LDA": 7.3}, {"member": "10×10²⁰ free holes per cm³", "note": "In HSE06 the DFT code warned of excitonic_instability. That is a numerical caution on a cell with little or no gap, and not a finding.", "r2SCAN": 5.4, "HSE06": 5.3, "PBEsol": 6.7, "LDA": 8.2}], "agreement": {"margin": 2.0, "all methods": {"on_each_member's_sign": {"agree": 5, "disagree": 0}, "on_each_pair's_order": {"agree": 4, "disagree": 0, "too_close_to_tell": 6}}, "HSE06 against r2SCAN": {"on_each_member's_sign": {"agree": 5, "disagree": 0}, "on_each_pair's_order": {"agree": 4, "disagree": 0, "too_close_to_tell": 6}, "mean_difference": -0.12, "mean_absolute_difference_as_percent_of_the_mean_size": 1.9, "mean_absolute_difference_in_changes_between_members_as_percent_of_their_mean_size": 4.5}, "PBEsol against r2SCAN": {"on_each_member's_sign": {"agree": 5, "disagree": 0}, "on_each_pair's_order": {"agree": 4, "disagree": 0, "too_close_to_tell": 6}, "mean_difference": 1.44, "mean_absolute_difference_as_percent_of_the_mean_size": 23.2, "mean_absolute_difference_in_changes_between_members_as_percent_of_their_mean_size": 10.5}, "LDA against r2SCAN": {"on_each_member's_sign": {"agree": 5, "disagree": 0}, "on_each_pair's_order": {"agree": 4, "disagree": 0, "too_close_to_tell": 6}, "mean_difference": 2.84, "mean_absolute_difference_as_percent_of_the_mean_size": 45.8, "mean_absolute_difference_in_changes_between_members_as_percent_of_their_mean_size": 19.5}}}]}